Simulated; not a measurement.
{"formula": "Y5MgSe6", "space_group": "C2/m", "property": "optical response and colour of a metal", "method": {"name": "r²SCAN", "program": "dft", "known_error": "In our tests on 21 metals, its reflectance near 633 nm missed the measured one by 4 percentage points in the median, but by 19 to 28 in copper, TiN and AuAl₂, and in an earlier test by 38 in VN."}, "notes": ["The spectrum is that of independent particles, without local fields or spin–orbit coupling. The free electrons' damping isn't calculated, but taken as 0.1 eV. The transitions between bands are smeared by 0.1 eV, and their lifetimes, which would smooth peaks and dips, are left out.", "A reflectance is a flat surface's at normal incidence, and the colour is that of its mirror reflection in daylight. They and ε are means over polarisations. The film is free-standing and has that mean ε, and the sunlight is AM1.5G. The sphere is far smaller than the wavelength, and a value for a range is a mean over photon energy. The dip is the lowest clear local minimum from 390 to 750 nm, and its place is only rough.", "The lowest plasmon is taken as the first energy at which ε₁ rises through zero with an ε₂ under 2, or under 5 if that zero is sharp. The strongest peak of energy loss can lie far higher."], "structure": {"cell": {"a": 6.988, "b": 12.188, "c": 6.995, "beta": 109.5}, "sites": [["Y", "2a", 0, 0, 0], ["Y", "4g", 0, 0.3282, 0], ["Y", "4h", 0, 0.1672, 0.5], ["Mg", "2d", 0, 0.5, 0.5], ["Se", "4i", 0.2636, 0, 0.7419], ["Se", "8j", 0.2394, 0.3408, 0.7412]], "relaxed_in": "r²SCAN", "starting_structure": "a calculated one from the Alexandria database"}, "values": {"unscreened_plasma_energy_of_free_electrons_eV": 3.41, "least_unscreened_plasma_energy_over_polarisations_eV": 2.92, "polarisation_of_plasmon_and_onset": "in the direction in which the crystal conducts best", "lowest_plasmon_eV": 2.54, "interband_onset_eV": null, "width_of_clear_window_above_plasmon_eV": 0.0, "reflectance_percent": {"450 nm": 10, "550 nm": 50, "633 nm": 68, "650 nm": 70}, "permittivity_at_633_nm": {"ε1": -5.0, "ε2": 2.9}, "dip_in_reflectance": {"wavelength_nm": 410, "reflectance_percent": 6}, "interband_ε2": {"0.5 eV": 87, "0.75 eV": 50, "1 eV": 18, "1.25 eV": 10, "1.5 eV": 6.0, "2 eV": 2.6, "3 eV": 1.2, "5 eV": 6.3}, "plasmonic_quality_−ε1/ε2_at_633_nm": 1.7, "colour_CIELAB": {"L*": 76, "a*": 4, "b*": 56, "C*": 57}, "sunlight_absorbed_by_an_opaque_piece_percent": 39, "daylight_through_a_10_nm_film_percent": 77, "width_of_hyperbolic_range_eV": 0.0, "absorption_of_a_small_sphere_in_water_um2_per_um3": {"400 to 700 nm": 44, "700 to 1350 nm": 7.9}, "mean_interband_ε2_from_800_to_2500_nm": 30}, "ground_state": {"method": "r²SCAN", "program": "dft", "energy_above_hull_meV_per_atom": 80, "magnetic_order": "none"}, "notes_on_the_results": {"notes": ["The free electrons' plasma energy is 3.41 eV (4.0 at 53° from c, 3.2 along b and 2.9 at 34° from a). The plasmon is given for light polarised in the direction in which the crystal conducts best. With the transitions between bands, the lowest plasmon lies at 2.54 eV, where that polarisation's ε₁ rises through zero and ε₂, with the free electrons' part, is 1.9.", "Up to 8 eV, the mean ε₂ of the transitions between bands has a local peak of 9.3 at 6.7 eV. For light polarised in the direction in which the crystal conducts best, the ε₂ of the transitions between bands is already over 1 at 0.3 eV, the lowest energy that is looked at, so no onset is given. But it falls under 1 higher up. Counting only energies below 5 eV, it stays there longest from 3.20 eV, and that stretch ends at 3.47 eV. It is over 1 at the plasmon, so no clear window, in which it would stay under 1, opens there.", "At 633 nm, by axis, ε is −5.9 + 2.9i at 21° from a, −4.9 + 3.1i along b and −4.1 + 2.8i at 41° from c. Depending on the polarisation, the reflectance runs from 64 to 74%, a contrast of 10 points.", "Between 0.5 and 5 eV, a small sphere of it in water absorbs with its most prominent peak at 2.17 eV, where its cross-section for each volume is 90 μm² per μm³ and ε is −3.5 + 2.1i for the polarisation that absorbs most. The sphere's plasmon needs ε₁ near −3.5 and a small ε₂.", "From 6.92 eV to 7.26 eV, ε₁ is negative for one polarisation and positive for another, and that is the widest of several such stretches. But to count as hyperbolic it has to be larger in size than ε₂ in both, and no such range is 0.05 eV wide. Within that stretch it comes nearest at 7.04 eV, where ε is −0.66 + 8.8i at 18° from a and 0.69 + 9.0i along b."]}, "run_times": {"this_property": ["r²SCAN single point with independent-particle optics (12 atoms, 240 k-points, 120-point k-mesh for the optics, 186 bands, k·p interpolation between the k-points): 1.7 min on 16 vCPUs (Intel Xeon)."]}}